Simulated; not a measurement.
{"fragment": "SiI2CH3", "formula": "SiCH3I2", "face": "Mo₃Si(110)", "about": "Part of a network of reactions for the thermal atomic layer deposition of Mo3Si on itself. The slab was cut from the crystal at rev-vdW-DF2's lattice (a = 4.891 Å), and is 6.7 Å thick, with its lowest 44% of atoms held and Si outermost. In rev-vdW-DF2 it had the lowest surface energy of 15 endings of 5 low-index faces that aren't polar, each in its smallest cell, at chemical potentials midway between those of the film's equilibria with its two neighbouring solids. In rev-vdW-DF2's tests of this slab with Cl, CO and an adatom, a finer k-mesh than the energies' moved an energy of adsorption by up to 0.008 eV (0.5%), a wider cell (where the site was the same) by 0.005 eV (0.3%), and more held layers by 0.05 eV (3.1%), where the percentages are of those energies' mean size.", "method": "Plane-wave PAW DFT. rev-vdW-DF2 made the structures and vibrations, from starts that learned potentials proposed, and r²SCAN+rVV10, optB88-vdW and RPBE are single points on those structures. optB88-vdW is close kin to rev-vdW-DF2, so their agreement shows little, and RPBE has no dispersion, so it binds large fragments too weakly. A star marks what is adsorbed. Each fragment is alone in its cell on a clean face, where a film that grows is crowded and rough. Energies are electronic, with no zero-point energy unless they say so. The slab is Mo48Si24, with its lowest 32 atoms held, in a cell of 1.35 nm² by 25 Å, with a dipole correction. Its k-mesh is 2×2 shifted for structures and 3×3 shifted for energies, which are extrapolated from a Gaussian smearing of 0.2 eV. Each energy had a search for lower electronic states. rev-vdW-DF2's also tested for a magnet, and the other methods have spin only where it found one. Free molecules and solids were relaxed in rev-vdW-DF2 too, in cells and meshes of their own, and each method has one cutoff for them and the slab. Atoms count as bonded within 1.22 times the sum of their covalent radii plus 0.1 Å, and hollows of different stacking aren't told apart. Wavenumbers are with the slab held still, so by the reduced mass the stretch of a bond to one of its atoms is too low, by up to about half where that atom is much the lighter.", "search": "The learned potential PET-MAD relaxed 56 starts, which were made by docking it at random sites. It then tried 32 changes to the lowest. Another learned potential relaxed 96 more starts. DFT relaxed 3 of the proposed structures.", "known_errors": ["Against 9 binding energies of H, O and small molecules on Ru, Rh and Ir, derived from measurements, the mean absolute error was 0.33 eV (29% of the mean size) in rev-vdW-DF2, 0.49 (43%) in r²SCAN+rVV10, 0.33 (29%) in optB88-vdW and 0.29 (25%) in RPBE. In rev-vdW-DF2, all of them were too strong. RPBE's error is mostly that of NH₃ and two alkanes, which it binds too weakly or not at all. In rev-vdW-DF2, 7 differences between them of over 0.2 eV (0.61 on average) were 25% off, and 100% had the right sign. So rev-vdW-DF2 missed our pass mark (0.2 eV and 25%, with differences under 50% off and 85% right in sign). Trends between faces are barely tested. No measured case had a halogen, a precursor or a large ligand, or was on Mo or a compound.", "A random 75 early fragments were searched again, about three times as hard and from another seed. In rev-vdW-DF2 that found a state over 0.1 eV lower (3% of a mean formation energy) in 6 of them, by at most 0.8 eV. The larger ones among them had had about 50 to 65 starts on PET-MAD, where later ones have 112."], "first_starts_that_became_something_else_on_PET-MAD": {"SiCH3* + 2 I*": 7, "SiICH3* + I*": 5}, "formation_energy_eV": {"reaction": "CH4(g) + SiH4(g) + 2 HI(g) → SiI2CH3* + 3.5 H2(g)", "rev-vdW-DF2": -3.25, "r²SCAN+rVV10": -3.21, "optB88-vdW": -3.26, "RPBE": -1.81, "range": "1.45 eV, 50% of their mean size (0.05 eV without RPBE)", "signs": "agree"}, "in_rev-vdW-DF2": {"bonded": "Si to 1 Mo; I to 1 Mo (×2)", "bonds_to_the_slab_Å": {"Si5–Mo(s)": [2.46], "I6–Mo(s)": [2.98], "I7–Mo(s)": [2.98]}, "own_bonds_Å": {"C1–H2": 1.1, "C1–H3": 1.1, "C1–H4": 1.1, "C1–Si5": 1.89, "Si5–I6": 2.69, "Si5–I7": 2.69}, "bader_charge_e": -0.25, "bader_charges_e": {"C1": -0.72, "H2": 0.03, "H3": 0.03, "H4": 0.03, "Si5": 1.16, "I6": -0.39, "I7": -0.39}, "work_function_eV": {"clean": 4.7, "with_it": 4.47}, "d_band_centre_of_the_bonded_atoms_when_clean_eV": -0.28, "largest_move_of_a_slab_atom_Å": 0.13, "wavenumbers_cm-1": "37 43 50 69 84 94 127 138 174 192 213 278 665 739 747 1214 1389 1391 2935 3012 3034", "poses_and_their_eV_above_it_on_the_structures_mesh": [["Si to 1 Mo; I to 1 Mo (×2)", 0.0], ["Si to 1 Mo; I to 1 Mo", 0.27]], "structure_Å": "C1 0.00 0.00 3.45; H2 -0.32 -0.46 4.40; H3 1.10 0.01 3.41; H4 -0.36 1.04 3.41; Si5 -0.65 -0.92 1.94; I6 0.11 -3.44 2.48; I7 -3.28 -1.04 2.48; Mo(s) -0.39 -0.56 -0.48; Mo(s) 0.44 -3.59 -0.47; Mo(s) -3.54 -0.78 -0.47"}, "run_times": ["a search for a fragment's poses with the learned potential PET-MAD (79 atoms): 204 s on 16 vCPUs (AMD EPYC).", "relaxations with a learned potential, and not DFT (79 atoms): 13 s on one shared H100.", "rev-vdW-DF2 relaxation of a slab, 4 runs (72 to 79 atoms): 31 to 132 s each on 16 vCPUs (AMD EPYC).", "rev-vdW-DF2 single point on a slab, with a search for lower electronic states, 3 runs (72 to 79 atoms): 15 to 253 s each on 16 vCPUs (AMD EPYC).", "r²SCAN+rVV10 single point on a slab, with a search for lower electronic states, 2 runs (72 to 79 atoms): 108 to 811 s each on 16 vCPUs (AMD EPYC, Intel Xeon).", "optB88-vdW single point on a slab, with a search for lower electronic states, 2 runs (72 to 79 atoms): 43 to 53 s each on 16 vCPUs (AMD EPYC, Intel Xeon).", "RPBE single point on a slab, with a search for lower electronic states, 2 runs (72 to 79 atoms): 35 to 124 s each on 16 vCPUs (AMD EPYC, Intel Xeon).", "rev-vdW-DF2 force constants of an adsorbate by finite differences in the DFT code, 2 runs (79 atoms): 252 to 364 s each on 16 vCPUs (AMD EPYC)."]}